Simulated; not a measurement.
{"material": "amorphous Si₆₄H₃₆ at 2.053 g/cm³", "family": "covalent amorphous films", "design": {"base": "Si", "second": "H", "second_percent": 36, "third": null, "third_percent": 0, "fourth": null, "fourth_percent": 0, "packing": 96}, "nominal_atomic_percent": {"H": 36.0, "Si": 64.0}, "method": "One cell of this glass, which learned potentials quenched from the melt and DFT then relaxed. One cell's values scatter about the glass's. Springs hindered gas molecules from forming while it was hot, and where there is Si they also hinder any O from bonding to C or H. The density is an input. So fast a quench leaves far more dangling bonds than a real film has, and the composition may really crystallise or unmix. VASP then calculated the cells in r²SCAN+rVV10 at one k-point, without spin. A cell counts as relaxed if no force is over 0.15 eV/Å. A learned potential proposes how the ions follow a strain or a field, and directions in which it slides are pinned. That can leave one cell's modulus a fifth too high. The moduli are Voigt's averages, an upper bound. Neighbours are counted within 0.4 Å of the sum of their covalent radii but not across four-membered rings, and their means are over the atoms other than hydrogen. The mean bond length averages each kind of bond's median, and leaves out bonds to hydrogen. The formation energy is from the elements' crystals and molecules, whose runs had their own cutoff and k-meshes, with no correction. The electrons' responses are plain r²SCAN's. The spectrum is of independent electrons on a finer mesh, with the empty bands raised by HSE06's shift. The index is at 633 nm, from ε∞ in a finite field, with that spectrum's dispersion. A defect's absorption can pull a cell's index below √ε∞.", "check_against_measurements": {"summary": "Against measurements on deposited films, at their measured densities, this method's mean error, and its root-mean-square error in a change, were: Young's modulus 15% high and 31% (9 cases, and 4 with no value); index 31% high and 76% (10 cases, and 7 with no value); dielectric constant κ 4% low and 23% (13 cases, and 1 with no value). Over amorphous materials of all sorts, they were 1% high and 2% for 50 bond lengths, and 1% high and 13% for 53 coordination numbers. The index did no better than predicting no change. No formation energy or thermal conductivity was compared.", "properties": {"Young's modulus": {"bar": "missed, with an error in a change of 31%, against a bar of 22% and 143% for predicting no change", "least_change_taken_as_resolved": "37%"}, "dielectric constant κ": {"bar": "missed, with an error in a change of 23%, against a bar of 15% and 40% for predicting no change", "least_change_taken_as_resolved": "27%"}, "mean bond length": {"bar": "missed, with an error in a change of 2.7% among films, against a bar of 2% and 22% for predicting no change", "least_change_taken_as_resolved": "4%"}, "mean coordination number": {"bar": "missed, with an error in a change of 13% (15% among films), against a bar of 10% and 69% for predicting no change", "least_change_taken_as_resolved": "17%"}}, "failed": {"refractive index": "an error in a change of 76%, against a bar of 3.5% and 18% for predicting no change"}}, "atoms_in_the_cell": {"H": 48, "Si": 86}, "density_g_per_cm3": 2.053, "youngs_modulus_gpa": 75.275, "mean_coordination": 4.035, "mean_bond_length_angstrom": 2.345, "formation_energy_ev_per_atom": 0.202, "pressure_gpa": 2.419, "bulk_modulus_gpa": 52.565, "shear_modulus_gpa": 29.839, "failures": [], "structure_from_the_learned_potential": {"cubic_cell_side_angstrom": 12.584, "positions_angstrom": {"H": [[9.164, 10.347, 3.245], [7.106, 3.722, 11.138], [8.77, 8.141, 2.449], [8.486, 2.574, 9.655], [11.789, 6.946, 6.535], [9.945, 9.713, 1.111], [7.985, 6.535, 8.517], [8.68, 5.397, 10.502], [9.588, 0.027, 12.356], [8.785, 12.065, 1.514], [8.768, 1.709, 2.192], [5.957, 6.823, 6.86], [9.29, 3.719, 11.823], [7.704, 3.05, 0.508], [11.652, 3.83, 2.036], [8.624, 11.473, 10.884], [7.768, 5.554, 6.092], [9.258, 3.705, 2.03], [1.338, 6.053, 12.582], [9.597, 3.906, 8.336], [8.228, 5.849, 1.657], [12.584, 9.129, 1.482], [10.156, 0.086, 3.33], [11.909, 1.742, 2.616], [5.43, 4.603, 9.406], [11.608, 3.407, 12.191], [9.185, 7.983, 12.244], [5.68, 4.465, 6.58], [11.338, 10.975, 1.281], [7.385, 1.314, 11.366], [7.134, 7.161, 3.376], [6.757, 7.254, 0.68], [4.841, 5.928, 0.967], [3.472, 5.724, 3.268], [11.83, 3.134, 8.295], [10.411, 5.41, 0.817], [9.506, 2.306, 4.113], [7.74, 3.524, 7.243], [10.737, 5.975, 10.402], [9.152, 2.088, 6.426], [8.328, 7.78, 5.703], [10.755, 7.611, 1.136], [8.52, 12.352, 6.337], [0.162, 4.394, 11.108], [7.356, 4.827, 3.755], [10.838, 10.064, 12.169], [3.366, 6.867, 12.107], [12.582, 7.818, 12.259]], "Si": [[6.331, 3.214, 1.019], [7.545, 10.53, 11.264], [5.059, 1.233, 0.936], [12.45, 11.125, 2.233], [2.27, 0.579, 3.709], [2.508, 11.673, 8.555], [5.885, 0.027, 8.239], [3.49, 2.075, 2.439], [5.781, 8.381, 0.597], [3.645, 2.351, 10.235], [1.372, 4.66, 10.306], [8.126, 12.115, 7.762], [11.785, 0.493, 5.643], [1.543, 10.01, 5.349], [1.473, 0.533, 0.193], [5.611, 5.781, 10.312], [12.011, 7.818, 1.88], [12.146, 11.039, 4.518], [4.525, 7.687, 9.469], [8.993, 6.325, 5.801], [3.419, 11.321, 5.042], [4.41, 8.494, 2.436], [3.624, 0.646, 11.75], [7.784, 6.461, 9.994], [0.508, 4.114, 2.267], [8.681, 9.382, 5.928], [2.542, 7.626, 8.176], [10.269, 9.023, 9.352], [11.807, 7.605, 4.179], [8.289, 9.741, 8.139], [4.053, 8.126, 11.697], [1.032, 6.214, 1.441], [1.546, 7.719, 4.649], [6.102, 8.093, 3.918], [5.014, 9.81, 6.342], [1.906, 2.819, 0.924], [6.53, 3.673, 3.314], [2.896, 4.267, 5.651], [10.48, 2.994, 11.33], [11.354, 4.258, 5.558], [10.366, 5.768, 4.051], [0.733, 0.478, 9.112], [5.061, 7.5, 5.875], [11.601, 12.237, 7.796], [6.798, 10.179, 4.856], [10.333, 0.699, 11.27], [2.945, 6.572, 6.149], [11.774, 9.88, 7.662], [2.037, 11.058, 1.357], [8.579, 8.432, 10.953], [1.157, 1.698, 5.352], [6.959, 10.347, 0.89], [10.217, 2.221, 5.41], [3.861, 10.74, 2.79], [1.545, 9.717, 7.668], [3.059, 3.988, 11.789], [8.82, 9.56, 2.035], [9.842, 0.627, 8.941], [7.232, 2.448, 10.42], [10.854, 5.947, 7.14], [4.396, 3.416, 4.065], [3.893, 0.172, 6.941], [5.719, 11.932, 2.052], [3.534, 11.243, 10.608], [5.057, 4.922, 12.487], [0.397, 0.736, 2.341], [12.478, 12.427, 11.157], [2.746, 6.947, 2.791], [6.909, 12.432, 3.982], [0.935, 6.849, 9.593], [10.512, 2.919, 8.965], [10.945, 9.36, 5.5], [6.103, 1.955, 4.889], [0.845, 3.86, 4.584], [11.217, 6.79, 9.251], [0.674, 8.568, 11.171], [1.691, 2.627, 9.02], [5.923, 9.305, 8.445], [5.701, 11.023, 9.929], [6.339, 3.168, 6.91], [5.566, 2.207, 8.903], [9.506, 5.158, 1.952], [8.832, 0.332, 2.73], [2.697, 2.308, 6.963], [2.479, 9.745, 12.027], [11.639, 10.211, 10.929]]}}, "structure_relaxed_by_dft": {"cubic_cell_side_angstrom": 12.584, "positions_angstrom": {"H": [[9.091, 10.282, 3.282], [7.001, 3.611, 11.177], [8.808, 8.091, 2.364], [8.478, 2.428, 9.786], [11.862, 6.965, 6.494], [9.951, 9.805, 1.127], [8.235, 6.317, 8.743], [8.621, 5.371, 10.922], [9.616, 12.489, 12.346], [8.786, 12.029, 1.501], [8.775, 1.7, 2.161], [5.92, 6.866, 6.865], [9.263, 3.667, 11.911], [7.724, 3.101, 0.539], [11.665, 3.891, 1.959], [8.629, 11.406, 10.825], [7.773, 5.594, 6.13], [9.4, 3.741, 1.905], [1.405, 6.024, 12.571], [9.503, 3.885, 8.377], [8.19, 5.819, 1.573], [0.415, 9.116, 1.663], [10.177, 0.06, 3.316], [11.775, 1.837, 2.482], [5.42, 4.612, 9.391], [11.609, 3.362, 12.188], [9.06, 7.978, 12.441], [5.663, 4.464, 6.537], [11.38, 10.814, 1.267], [7.183, 1.18, 11.373], [7.128, 7.181, 3.341], [6.751, 7.231, 0.648], [4.808, 5.943, 0.994], [3.517, 5.735, 3.295], [11.753, 3.135, 8.333], [10.467, 5.618, 0.796], [9.466, 2.299, 4.1], [7.75, 3.537, 7.228], [10.724, 5.861, 10.337], [9.131, 2.098, 6.445], [8.301, 7.805, 5.678], [10.949, 7.936, 1.028], [8.558, 12.294, 6.354], [0.129, 4.43, 11.175], [7.415, 4.84, 3.735], [10.837, 10.033, 12.219], [3.366, 6.865, 12.062], [0.102, 7.811, 12.294]], "Si": [[6.337, 3.248, 1.036], [7.551, 10.478, 11.249], [5.076, 1.253, 0.961], [12.438, 11.234, 2.198], [2.174, 0.609, 3.672], [2.509, 11.659, 8.534], [5.857, 12.567, 8.186], [3.479, 2.07, 2.458], [5.783, 8.362, 0.579], [3.656, 2.353, 10.198], [1.333, 4.672, 10.346], [8.122, 12.062, 7.778], [11.772, 0.517, 5.648], [1.533, 10.024, 5.322], [1.513, 0.527, 0.123], [5.62, 5.777, 10.311], [12.151, 7.909, 1.883], [12.132, 11.077, 4.489], [4.551, 7.694, 9.459], [8.995, 6.367, 5.793], [3.347, 11.387, 4.954], [4.413, 8.504, 2.411], [3.678, 0.673, 11.734], [7.839, 6.398, 10.185], [0.515, 4.14, 2.255], [8.67, 9.416, 5.933], [2.55, 7.622, 8.192], [10.278, 8.993, 9.384], [11.794, 7.621, 4.159], [8.273, 9.677, 8.164], [4.055, 8.137, 11.681], [1.082, 6.221, 1.424], [1.541, 7.724, 4.642], [6.106, 8.11, 3.91], [4.947, 9.849, 6.336], [1.926, 2.828, 0.923], [6.526, 3.712, 3.337], [2.863, 4.285, 5.644], [10.44, 2.943, 11.378], [11.299, 4.3, 5.506], [10.307, 5.819, 3.994], [0.734, 0.475, 9.092], [5.033, 7.538, 5.858], [11.605, 12.202, 7.782], [6.763, 10.194, 4.877], [10.335, 0.643, 11.284], [2.932, 6.579, 6.152], [11.744, 9.829, 7.651], [2.035, 11.118, 1.354], [8.646, 8.399, 11.059], [1.127, 1.741, 5.353], [6.963, 10.329, 0.874], [10.179, 2.234, 5.403], [3.87, 10.74, 2.76], [1.541, 9.704, 7.65], [3.066, 3.985, 11.757], [8.82, 9.536, 2.022], [9.839, 0.576, 8.958], [7.155, 2.343, 10.442], [10.889, 6.001, 7.104], [4.377, 3.407, 4.081], [3.856, 0.163, 6.886], [5.741, 11.921, 2.035], [3.54, 11.254, 10.602], [5.041, 4.941, 12.504], [0.312, 0.869, 2.255], [12.489, 12.39, 11.131], [2.775, 6.944, 2.798], [6.934, 12.426, 3.975], [0.925, 6.849, 9.607], [10.432, 2.903, 9.004], [10.939, 9.393, 5.464], [6.118, 1.956, 4.854], [0.806, 3.887, 4.575], [11.199, 6.768, 9.247], [0.693, 8.593, 11.18], [1.663, 2.634, 9.036], [5.913, 9.313, 8.415], [5.704, 11.013, 9.934], [6.35, 3.178, 6.874], [5.555, 2.174, 8.838], [9.519, 5.219, 1.865], [8.852, 0.318, 2.702], [2.692, 2.334, 6.97], [2.49, 9.77, 12.036], [11.607, 10.193, 10.955]]}}, "run_times": ["melt and quenches on learned NEPs in LAMMPS, and an anneal on PET-MAD-S 1.6, 6 runs (133 to 134 atoms): 6,898 to 7,056 s each on 4 vCPUs (AMD EPYC).", "r²SCAN+rVV10 relaxation in VASP, 6 runs (133 to 134 atoms): 238 to 687 s each on 16 vCPUs (AMD EPYC, Intel Xeon).", "r²SCAN response to a field in VASP, 4 runs (133 to 134 atoms): 935 to 1,169 s each on 16 vCPUs (AMD EPYC).", "r²SCAN+rVV10 force constants in VASP, 4 runs (133 to 134 atoms): 531 to 1,147 s each on 16 vCPUs (AMD EPYC).", "r²SCAN+rVV10 elastic constants in VASP, 6 runs (133 to 134 atoms): 482 to 741 s each on 16 vCPUs (AMD EPYC, Intel Xeon).", "HSE06 levels in VASP, 4 runs (133 to 134 atoms): 66 to 117 s each on 16 vCPUs (AMD EPYC).", "r²SCAN optical spectrum in VASP, 4 runs (133 to 134 atoms): 307 to 432 s each on 16 vCPUs (AMD EPYC, Intel Xeon)."]}